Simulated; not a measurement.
{"formula": "SrYMgIn", "space_group": "P4mm", "property": "Bader charges", "method": {"name": "r²SCAN, with Bader's analysis of the density", "program": "our DFT code", "known_error": "In our tests on over 100 crystals, our DFT code's and VASP's mean charges of an element differed by 0.01 e in the median, and by about 0.3 e at most, in perchlorates, where our DFT code's match a calculation with all the electrons."}, "notes": ["A Bader charge is not an oxidation state: in a salt it's usually smaller, and in an alloy it also counts how the atoms share the space.", "Our own script averages the atoms' charges, and gives any maximum of the density on a bond between two like atoms of a non-metal or metalloid to those atoms.", "Electrons between the atoms, as in an electride, count as an atom's unless the density has a maximum there."], "caution": "The crystal's structure or ground state is in some doubt; see the notes after the results.", "structure": {"cell": {"a": 3.939, "c": 7.895}, "sites": [["Sr", "1a", 0, 0, 0], ["Y", "1a", 0, 0, 0.4885], ["Mg", "1b", 0.5, 0.5, 0.7093], ["In", "1b", 0.5, 0.5, 0.2755]], "relaxed_in": "r²SCAN", "starting_structure": "a calculated one from the Alexandria database"}, "values": {"mean_charges_e": {"Sr": 1.22, "Y": 1.23, "Mg": -0.69, "In": -1.76}, "mean_basin_volumes_Å3": {"Sr": 23.0, "Y": 21.8, "Mg": 33.9, "In": 43.8}}, "ground_state": {"method": "r²SCAN", "program": "our DFT code", "energy_above_hull_meV_per_atom": 58, "magnetic_order": "ferromagnetic", "kind_of_order_is_decided_in_this_method": false}, "notes_on_the_results": {"notes": ["The remaining notes are on the crystal's structure and ground state.", "DFT often gives a metal weak moments that the real one lacks, so this one's may not be real."]}, "run_times": {"this_property": ["Our DFT code, r²SCAN single point with Bader charges (4 atoms, 1,728 k-points, spin-polarised): 1.7 min on 4 vCPUs (AMD EPYC)."]}}